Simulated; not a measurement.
{"formula": "SrTaO3", "space_group": "Pnma", "property": "optical response and colour of a metal", "method": {"name": "r²SCAN", "program": "dft", "known_error": "In our tests on 21 metals, its reflectance near 633 nm missed the measured one by 4 percentage points in the median, but by 19 to 28 in copper, TiN and AuAl₂, and in an earlier test by 38 in VN."}, "notes": ["The spectrum is that of independent particles, without local fields or spin–orbit coupling. The free electrons' damping isn't calculated, but taken as 0.1 eV. The transitions between bands are smeared by 0.1 eV, and their lifetimes, which would smooth peaks and dips, are left out.", "A reflectance is a flat surface's at normal incidence, and the colour is that of its mirror reflection in daylight. They and ε are means over polarisations. The film is free-standing and has that mean ε, and the sunlight is AM1.5G. The sphere is far smaller than the wavelength, and a value for a range is a mean over photon energy. The dip is the lowest clear local minimum from 390 to 750 nm, and its place is only rough.", "The lowest plasmon is taken as the first energy at which ε₁ rises through zero with an ε₂ under 2, or under 5 if that zero is sharp. The strongest peak of energy loss can lie far higher."], "values": {"unscreened_plasma_energy_of_free_electrons_eV": 4.93, "polarisation_of_plasmon_and_onset": "none, as they are those of the mean ε", "lowest_plasmon_eV": 2.25, "interband_onset_eV": null, "width_of_clear_window_above_plasmon_eV": 0.13, "reflectance_percent": {"450 nm": 6, "550 nm": 16, "633 nm": 81, "650 nm": 84}, "permittivity_at_633_nm": {"ε1": -1.8, "ε2": 0.41}, "dip_in_reflectance": {"wavelength_nm": 420, "reflectance_percent": 2}, "interband_ε2": {"0.5 eV": 0.9, "0.75 eV": 0.28, "1 eV": 0.12, "1.25 eV": 0.07, "1.5 eV": 0.06, "2 eV": 0.11, "3 eV": 0.41, "5 eV": 0.41}, "plasmonic_quality_−ε1/ε2_at_633_nm": 4.4, "colour_CIELAB": {"L*": 62, "a*": 43, "b*": 51, "C*": 67}, "sunlight_absorbed_by_an_opaque_piece_percent": 35, "daylight_through_a_10_nm_film_percent": 90, "width_of_hyperbolic_range_eV": 0.0, "absorption_of_a_small_sphere_in_water_um2_per_um3": {"400 to 700 nm": 31, "700 to 1350 nm": 36}, "mean_interband_ε2_from_800_to_2500_nm": 0.21}, "structure": {"cell": {"a": 5.68, "b": 8.082, "c": 5.686}, "sites": [["Sr", "4c", 0.005, 0.25, 0.4997], ["Ta", "4a", 0, 0, 0], ["O", "4c", 0.4988, 0.25, 0.4864], ["O", "8d", 0.2256, 0.5068, 0.2743]], "relaxed_in": "r²SCAN", "starting_structure": "a calculated one from the Open Quantum Materials Database"}, "ground_state": {"method": "r²SCAN", "program": "dft", "energy_above_hull_meV_per_atom": 72, "magnetic_order": "none"}, "notes_on_the_results": {"notes": ["The free electrons' plasma energy is 4.93 eV (4.9 along a, 5.0 along b and 4.9 along c). With the transitions between bands, the lowest plasmon lies at 2.25 eV, where the mean ε₁ rises through zero and ε₂, with the free electrons' part, is 0.94. By axis, the lowest plasmons are: 2.22 eV along a, 2.67 eV along b and 2.22 eV along c.", "Up to 8 eV, the mean ε₂ of the transitions between bands has local peaks of 1.1 at 2.5 eV, 1.1 at 4.6 eV and 6.8 at 7.2 eV. It is already over 1 at 0.3 eV, the lowest energy that is looked at, so no onset is given. But it falls under 1 higher up. Counting only energies below 5 eV, it stays there longest from 0.48 eV, and that stretch ends at 2.38 eV. It stays under 1 from the plasmon up to 2.38 eV, which is a clear window of 0.13 eV.", "Between 0.5 and 5 eV, a small sphere of it in water absorbs with its most prominent peak at 1.76 eV, where its cross-section for each volume is 324 μm² per μm³ and ε is −3.4 + 0.49i for the polarisation that absorbs most. The sphere's plasmon needs ε₁ near −3.5 and a small ε₂.", "From 2.23 eV to 2.66 eV, ε₁ is negative for one polarisation and positive for another. But to count as hyperbolic it has to be larger in size than ε₂ in both, and no such range is 0.05 eV wide. Within that stretch it comes nearest at 2.60 eV, where ε is 0.74 + 1.2i along a, −0.18 + 1.1i along b and 0.72 + 1.2i along c."]}, "run_times": {"this_property": ["r²SCAN single point with independent-particle optics (20 atoms, 240 k-points, 122 empty bands): 77 min on 16 vCPUs (AMD EPYC)."]}}